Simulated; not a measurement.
{"formula": "AgNiF3", "space_group": "Cmcm", "property": "altermagnetism and spin splitting", "method": {"name": "r²SCAN+U (U = 2.4 eV on Ni)", "program": "dft", "known_error": "Its classing of a given order agreed with a second analysis for all 137 antiferromagnets in our tests, and r²SCAN overstated the largest splitting by 40% in the one metal that we set against photoemission (Yang et al., arXiv:2405.12575)."}, "notes": ["These values belong to the calculated collinear order, which may well not be the real one, and another order would have others.", "A mean splitting is over a k-mesh with points where symmetry allows no splitting, which in our tests made it typically 5% too low, and can hide most of a small one.", "The remaining notes are on the crystal's structure and ground state.", "In our tests on five chlorides and bromides, the gap in r²SCAN with a U was up to 1.5 eV too narrow. We have tested no fluoride, whose gap may be several eV too narrow.", "r²SCAN+U can choose the wrong magnetic order, or give one to a crystal that really has none."], "caution": "Some of these results are doubtful; see the notes after them.", "values": {"is_altermagnet": true, "largest_spin_moment_within_a_sphere_μB": 1.74, "wave_type": "d", "mean_splitting_in_the_top_1_eV_of_filled_states_eV": 0.011, "mean_splitting_in_the_bottom_1_eV_of_empty_states_eV": 0.012, "largest_splitting_in_those_filled_states_eV": 0.074, "is_clearly_below_other_sorts_of_order": false, "best_other_order_less_best_altermagnet_meV_per_magnetic_atom": -0.1}, "structure": {"cell": {"a": 3.009, "b": 10.575, "c": 7.586}, "sites": [["Ag", "4c", 0, 0.2548, 0.25], ["Ni", "4a", 0, 0, 0], ["F", "4c", 0, 0.9455, 0.25], ["F", "8f", 0, 0.3755, 0.5436]], "relaxed_in": "r²SCAN+U (U = 2.4 eV on Ni)", "starting_structure": "a calculated one from the Materials Project"}, "ground_state": {"method": "r²SCAN+U", "program": "dft", "energy_above_hull_meV_per_atom": 7, "magnetic_order": "antiferromagnetic"}, "notes_on_the_results": {"notes": ["In the calculated order, spins are parallel out to 3.01 Å, and opposed in all of the Ni–Ni pairs at 3.79 Å and in all at 4.84 Å. The real crystal's pattern can be another.", "It is an altermagnet, of d-wave type. No translation or inversion takes one spin's atoms to the other's, but a twofold rotation does. So the two spins' bands are split, with a sign that changes across two surfaces through Γ. Of the orders that were searched, the best that isn't an altermagnet lies within 0.5 meV per Ni of it, which is too close to rank. That compares the best order of each sort on the structure and k-points of the search's rougher runs, and so leaves out what each gains by relaxing. An order that alternates from cell to cell is no altermagnet. For each of the 5 distinct ways to double the cell, the one that is most like this order was also run, with no atom moved from this order's own relaxed structure. The lowest of those, which alternates across the (010) planes, lies within 0.5 meV per Ni of it, which is too close to rank. The energy that is given for the best other order counts the lowest of the doubled cells too.", "The splittings leave out spin–orbit coupling, and are between each band and the same band of the other spin at its k-point. The largest splitting found in the top 1 eV of the filled states is 0.074 eV, between −0.66 and −0.59 eV from the valence top, at a point near k = (0, 0.33, 0.25). Bands are paired in order of energy, which understates a splitting where they cross. Here k is in the reciprocal axes of the conventional cell.", "The remaining notes are on the crystal's structure and ground state.", "The crystal lies 7 meV per atom above another structure of this formula, one from our own calculations in space group Pnma."]}, "run_times": {"this_property": ["r²SCAN+U single point (10 atoms, 192 k-points, spin-polarised): 23 s on 4 vCPUs (AMD EPYC).", "r²SCAN+U single point, 5 runs (20 atoms, 96 k-points, spin-polarised): 22 to 30 s each on 16 vCPUs (AMD EPYC), summing to 2.0 min.", "Together these used 34 vCPU-minutes."]}}